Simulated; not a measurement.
{"formula": "HfCo2SiC", "space_group": "Cmcm", "property": "magnetic ground state among collinear orders", "method": {"name": "r²SCAN", "program": "dft", "known_error": "On metals of V to Ni other than oxides and halides in our tests, it told rightly whether a magnet has a net moment or is an antiferromagnet in 82 of 96, made strong magnets' net moments 14% too large on average, and gave moments to 13 of 22 that have no magnetic order. Its competing phases and elements may have used any of our builds. Put on one zero, their energies agreed within 0.13 meV per atom in nine of ten, but about one magnetic run in fifty ended in another state."}, "notes": ["The moments are spins alone, and a site's is that within a sphere whose radius is about 0.4 of its atom's shortest bond.", "The values with spin–orbit coupling rest on a further run, with no atom moved and the spins started along c. All the others leave it out.", "r²SCAN puts the magnetic metals Cr, Fe and Co too low in energy beside many of their compounds, so one that has been made can seem unstable, most of all where that element is among its competing phases.", "Plain r²SCAN's moments in the antiferromagnetic metals that we tested were about right where the measured ones are large, but 1 to 2 μB too high where those are about 2 μB or less. Plain r²SCAN also gives moments, small or large, to many metals that have no magnetic order."], "caution": "Some of these results are doubtful; see the notes after them.", "structure": {"cell": {"a": 3.444, "b": 10.527, "c": 6.526}, "sites": [["Hf", "4c", 0, 0.4615, 0.25], ["Co", "8f", 0, 0.165, 0.0569], ["Si", "4c", 0, 0.7358, 0.25], ["C", "4a", 0, 0, 0]], "relaxed_in": "r²SCAN", "starting_structure": "a guess, made by putting other elements into a structure that a learned potential had relaxed, and scaling its cell"}, "values": {"magnetic_order": "antiferromagnetic", "kind_of_order_is_decided_in_this_method": true, "net_moment_μB_per_formula_unit": 0.0, "site_moments_μB": {"Hf": [0.11, -0.11], "Co": [0.65, -0.65]}, "with_spin_orbit": {"sizes_of_spin_moments_μB": {"Co": 0.65}}, "without_it_on_the_same_k_points": {"sizes_of_spin_moments_μB": {"Co": 0.65}}, "list_of_orders": [{"order": "the ground state's order (spins opposed in none of the Co–Co pairs at 2.58 Å, none at 3.40 Å and all at 3.56 Å)", "energy_meV_per_magnetic_atom": -5.9}, {"order": "parallel spins", "energy_meV_per_magnetic_atom": 0}, {"order": "spins opposed in 1/3 of the Co–Co pairs at 2.58 Å, none at 3.40 Å and none at 3.56 Å (0.5 μB on Co)", "energy_meV_per_magnetic_atom": 19.3}, {"order": "spins opposed in 1/3 of the Co–Co pairs at 2.58 Å, none at 3.40 Å and all at 3.56 Å", "energy_meV_per_magnetic_atom": 21}]}, "ground_state": {"method": "r²SCAN", "program": "dft", "energy_above_hull_meV_per_atom": 127}, "notes_on_the_results": {"notes": ["By their coarse meshes of k-points, the list's energies can be several meV off.", "Spins are parallel out to 3.44 Å, and opposed in all of the Co–Co pairs at 3.55 Å and in none at 4.01 Å. The spins form (010) layers 1.8 to 3.5 Å apart, two up and two down.", "This is the lowest state found from 15 collinear starts. The list's distances and energies, per Co, are from rougher runs with fewer k-points, on the structure relaxed from parallel spins. With the two compared states relaxed and with the full k-points, this state lies 11.0 meV per Co below parallel spins. The list leaves out further states, from +22 up."]}}